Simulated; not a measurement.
{"formula": "Bi3O5", "space_group": "P-1", "property": "band gap under pressure", "method": {"name": "r²SCAN, from cells of slightly less and more volume with the shape and atoms relaxed, at 0 K", "program": "dft", "known_error": "In our tests of r²SCAN on nine mostly stiff crystals without moments, the gap's dE/d ln V was on average 1.0 eV from the measured one and its dE/dP 7 meV per GPa, though a soft crystal's error per GPa can be many times that."}, "notes": ["The slopes leave out spin–orbit coupling, which can change them.", "The remaining notes are on the crystal's structure and ground state.", "The gap in r²SCAN is typically 20 to 30% too narrow, by our tests."], "caution": "Some of these results are doubtful; see the notes after them.", "values": {"gap_slope_with_pressure_meV_per_GPa": 23.9, "gap_slope_with_log_volume_eV": -1.59, "least_direct_gap_slope_with_log_volume_eV": null, "hydrostatic_bulk_modulus_GPa": 66.6}, "structure": {"cell": {"a": 5.748, "b": 6.689, "c": 8.087, "alpha": 69.87, "beta": 89.49, "gamma": 67.78}, "sites": [["Bi", "1a", 0, 0, 0], ["Bi", "1b", 0, 0, 0.5], ["Bi", "2i", 0.2915, 0.4031, 0.1604], ["Bi", "2i", 0.3288, 0.3581, 0.6457], ["O", "2i", 0.0712, 0.3017, 0.9735], ["O", "2i", 0.096, 0.3402, 0.3839], ["O", "2i", 0.1451, -0.0024, 0.768], ["O", "2i", 0.3573, 0.7228, 0.1444], ["O", "2i", 0.3922, 0.6845, 0.5502]], "relaxed_in": "r²SCAN", "starting_structure": "a calculated one from the Alexandria database"}, "ground_state": {"method": "r²SCAN", "program": "dft", "energy_above_hull_meV_per_atom": 64, "band_gap_eV": 1.52, "band_gap_with_spin_orbit_eV": 1.47, "magnetic_order": "none"}, "notes_on_the_results": {"notes": ["With 2% less and more volume (steps of 0.02 in ln V), and the shape and atoms relaxed, the pressure changes by +1.38 and −1.29 GPa, which is a bulk modulus of 66.6 GPa. Each 1% of volume changes a by 0.39%, b by 0.16% and c by 0.44%, and the angles too.", "The r²SCAN gap changes by +29 meV when squeezed and by −34 meV when stretched, so dE/d ln V is −1.59 eV and dE/dP is 23.9 meV per GPa.", "The least direct gap changes by +44 meV when squeezed and by −31 meV when stretched. Those make no single slope. The squeezed side alone gives a dE/d ln V of −2.22 eV and the stretched side −1.57, and neither counts as a result."]}, "run_times": {"this_property": ["r²SCAN relaxation in a fixed cell, 11 runs (16 atoms, 160 k-points): from 26 s (6 steps) to 55 s (9 steps) on 16 vCPUs (AMD EPYC), summing to 8.2 min.", "r²SCAN single point with band energies, 3 runs (16 atoms, 48 k-points, bands at 71 k-points): 10 to 11 s each on 16 vCPUs (AMD EPYC), summing to 32 s.", "Together these used 2.3 vCPU-hours."]}}